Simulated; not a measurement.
{"material": "amorphous Sb₅₀As₁₇Se₃₃", "nominal_atomic_percent": {"As": 17.0, "Sb": 50.0, "Se": 33.0}, "how_its_cells_were_made": "A learned potential (a NEP) cooled 6 melts of about 100 atoms (starting temperature 1200 K) at 0.7 to 2.1 K/ps, under 0.3 GPa, and another, PET-MAD, annealed them. VASP, in r²SCAN+rVV10 without spin, then relaxed each glass's atoms and volume at 0 K. The melts were cooled under a load, which was chosen to bring six trial glasses near their measured densities. So fast a quench leaves more disorder than a real glass has, and the composition may really crystallise or unmix.", "cell": "Number 4 of 6. One cell's values scatter about the glass's.", "atoms_in_the_cell": {"As": 17, "Sb": 51, "Se": 34}, "structure": {"method": "A learned potential's quench, last relaxed in r²SCAN+rVV10 by our DFT code.", "cubic_cell_side_angstrom": 14.46, "positions_angstrom": {"As": [[9.18, 7.51, 7.25], [2.83, 12.52, 3.62], [1.0, 11.7, 2.2], [11.99, 13.91, 9.73], [14.09, 13.82, 11.02], [12.3, 13.27, 6.35], [8.22, 14.19, 14.12], [3.87, 14.41, 6.51], [2.39, 9.92, 1.14], [6.11, 12.56, 8.97], [0.07, 6.24, 11.75], [14.08, 10.43, 3.82], [2.46, 5.44, 9.03], [0.36, 5.8, 14.16], [5.16, 0.32, 9.56], [10.18, 0.68, 12.97], [6.56, 1.44, 13.38]], "Sb": [[2.02, 7.93, 10.99], [11.67, 9.58, 10.73], [10.68, 12.79, 11.8], [13.24, 1.37, 6.26], [6.46, 1.93, 6.24], [11.99, 0.41, 0.47], [9.76, 6.88, 13.85], [2.61, 14.36, 8.86], [12.27, 4.42, 0.24], [11.49, 7.15, 1.73], [12.39, 12.53, 3.77], [0.7, 10.05, 12.49], [7.86, 1.23, 2.58], [4.79, 14.13, 12.12], [7.9, 3.22, 8.43], [4.54, 11.68, 6.91], [3.01, 7.33, 6.57], [1.68, 0.08, 4.99], [7.77, 12.86, 11.81], [9.1, 6.25, 9.64], [8.96, 8.85, 11.03], [5.86, 3.69, 10.41], [0.12, 11.39, 9.92], [4.56, 9.83, 2.72], [0.89, 7.49, 1.79], [11.74, 8.39, 7.16], [12.72, 8.71, 13.28], [2.54, 4.28, 0.18], [8.09, 8.08, 4.21], [5.98, 7.36, 12.08], [8.11, 3.4, 12.25], [11.86, 10.1, 1.35], [8.57, 11.79, 2.87], [8.0, 13.23, 7.13], [0.93, 2.31, 1.66], [5.54, 7.32, 1.6], [7.99, 9.68, 8.44], [3.24, 11.48, 13.52], [4.11, 0.01, 1.99], [1.46, 10.62, 5.75], [11.2, 1.98, 10.13], [1.71, 4.15, 11.24], [7.19, 10.44, 13.25], [7.94, 4.77, 0.36], [11.98, 2.57, 3.9], [6.16, 6.37, 9.41], [13.52, 12.8, 13.47], [10.74, 4.84, 5.45], [1.62, 13.82, 14.43], [3.06, 3.12, 7.74], [14.4, 4.86, 8.16]], "Se": [[5.95, 6.5, 4.01], [10.28, 10.24, 4.02], [13.45, 2.24, 13.71], [9.84, 3.1, 1.05], [2.58, 8.52, 4.17], [0.12, 12.73, 7.0], [5.52, 2.41, 0.79], [12.39, 7.36, 9.48], [3.03, 1.98, 3.43], [5.52, 11.71, 0.6], [4.84, 8.8, 7.43], [11.41, 2.71, 7.6], [9.62, 14.04, 3.77], [2.71, 11.81, 9.61], [5.35, 9.79, 11.46], [9.74, 11.59, 8.24], [3.55, 6.71, 12.73], [11.19, 5.17, 12.46], [12.73, 6.51, 5.62], [13.95, 4.08, 3.01], [0.02, 2.76, 9.79], [6.03, 14.16, 3.69], [9.63, 6.05, 3.28], [6.91, 11.34, 5.66], [8.77, 1.04, 9.58], [4.92, 4.05, 6.23], [0.81, 8.6, 7.35], [2.65, 1.03, 12.63], [7.97, 3.08, 4.44], [1.18, 3.83, 6.08], [7.86, 8.66, 1.66], [13.9, 0.03, 2.84], [2.75, 5.8, 2.34], [9.9, 11.51, 0.45]]}}, "density": {"method": "The volume that VASP's r²SCAN+rVV10 gave after the learned potential's quench.", "known_error": "It was about 4% under the measured density in 32 chalcogenide glasses and films.", "g_per_cm3": 5.58}, "thermal_conductivity": {"method": "Calculated by the harmonic theory of Allen and Feldman, in r²SCAN+rVV10 without spin, by our plane-wave PAW DFT code. That relaxed the cell's atoms again at its volume, to 0.003 eV/Å, and found its force constants by perturbation theory, at 300 eV and Γ. They were interpolated to 4×4×4 wavevectors. The long-ranged forces of the Born charges are left out in this cell, and the levels there are smeared by 0.05 eV. A mode's diffusivity sums its couplings to the others by the heat flux, and we gave that sum's delta function a Gaussian's standard deviation of 0.33 meV, which is four spacings of the lower half of the modes. The modes have Bose–Einstein statistics, and the structure is frozen at every temperature. Anharmonicity, the long free paths of sound waves, any electrons' heat and a film's interfaces are left out.", "known_error": "It usually reads low, and it failed its check on changes. For about 35 chalcogenide glasses and films at room temperature, it gave a median of about 0.75 of the measured value, and 0.6 to 1.15 for eight in ten. Most bulk selenides read about 0.7, as did Ge₂Sb₂Te₅, the best-measured film, while one laboratory's films and two Te-rich glasses mostly read high. It followed the changes among bulk Ge–Ga–Se glasses, but among like tellurides it did worse than assuming none. Other temperatures are unchecked, and many such glasses soften or crystallise below 600 K.", "at_300_k_w_per_m_k": 0.173, "along_x_y_and_z_at_300_k_w_per_m_k": [0.191, 0.171, 0.159], "by_temperature_w_per_m_k": {"100 K": 0.159, "150 K": 0.167, "200 K": 0.171, "250 K": 0.172, "300 K": 0.173, "400 K": 0.174, "500 K": 0.175, "600 K": 0.175}, "notes_on_the_results": {"cautions": ["Its response to a field was very uneven, or off by over 10% by the program's estimate, so it was run again without the field."]}}, "notes_on_the_results": {"remarks": ["1 of the 6 melts showed Bragg peaks at first, and ended amorphous only when cooled again, faster."]}, "run_times": ["r²SCAN+rVV10 relaxation, perturbation theory with a field and Allen–Feldman sums in our DFT code (102 atoms): 1,274 s on 16 vCPUs (AMD EPYC).", "r²SCAN+rVV10 relaxation, perturbation theory and Allen–Feldman sums in our DFT code (102 atoms): 1,000 s on 16 vCPUs (AMD EPYC)."]}